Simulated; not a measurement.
{"property": "migration barrier, by several methods", "host": "ZnSe", "host_structure": "zinc-blende", "defect": "interstitial Be", "charge": 2, "unpaired_electrons": 0, "definition": "The highest point of the lowest path that was found on which the guest can travel without end in at least one direction, counted from the defect's lowest form (a form is a relaxed local minimum), at a fixed charge and spin. As for diffusion in equilibrium, the path needn't pass through that form, though a guest that starts there has to get out of it first. The guest may take a host atom's site while that atom stays beside it (within 3.3 Å for the lowest form, unless the path has a lower one, and about 4.7 Å on the way, or 0.3 Å more in the larger cell). It leaves out the energy to form the defect, and any trapping at others. That path is r²SCAN's, for travel in all three dimensions. Only this charge was tried. It needn't be the stable one at a given Fermi level.", "in_every_method": "The structures are r²SCAN's, in fixed supercells on the host's r²SCAN lattice, and the other methods' values are at those. A method shares the doubts of those that it builds on. There is no zero-point, thermal or spin–orbit term, and the two functionals have no added dispersion term. The values are for supercells with no spin polarisation, and a state with opposite moments on two parts of the defect can be lower. A charged cell has a uniform background, and no correction, which would nearly cancel in a barrier.", "check_against_measurements": "Only the two functionals were set against measurements of anything like this defect. The search can miss a lower form or path, which no later method would mend, and a measured barrier can include trapping or be along a harder direction.", "methods": [{"method": "r²SCAN", "program": "dft", "how": "Plane-wave PAW DFT, on the host's r²SCAN lattice, with the supercell fixed and all atoms free. Forms were relaxed from many starts and joined by climbing-image elastic bands, in r²SCAN at 420 eV, in 64 sites with 2×2×2 k-points. The search then went on from its low forms and hops in 128 sites with one mean-value k-point. In all it took 70 relaxations and 43 bands in r²SCAN. r²SCAN's barrier is from single points on the deciding structures, at 520 eV with 2×2×2 k-points. Those runs were made earlier, and aren't among the times below.", "known_error": "It missed 10 loosely measured barriers of interstitials, most in nitrides, by 0.43 eV on average (at worst 1.15 too low).", "barrier_eV": 1.04}, {"method": "HSE06", "program": "dft", "how": "r²SCAN's value, plus the change from r²SCAN to HSE06 in self-consistent single points, in 64 sites at 520 eV with 2×2×2 k-points.", "known_error": "With its own structures it did about as well as r²SCAN on those.", "barrier_eV": 1.09}, {"method": "RPA+ on r²SCAN's orbitals", "program": "dft", "how": "r²SCAN's value, plus the change from r²SCAN to exact exchange with random-phase correlation and a local short-range correction, evaluated once on r²SCAN's orbitals. That is for the whole cell of 64 sites at 500 eV, without the cores' correlation, at the one k-point (½, ½, 0).", "known_error": "It wasn't checked on this sort of defect, and was no nearer than r²SCAN to other guests' measured barriers. Another k-point moved its change by up to 0.24 eV in a test with a small gap, and by 0.03 or less in four others.", "barrier_eV": 1.12, "each_run_with_its_scf": ["33.8 minutes on 32 vCPUs, with 25 GiB", "36.0 minutes on 32 vCPUs, with 25 GiB"]}, {"method": "RPA+ on HSE06's orbitals", "program": "dft", "how": "HSE06's value, plus the change from HSE06 to exact exchange with random-phase correlation and a local short-range correction, evaluated once on HSE06's orbitals. That is for the whole cell of 64 sites at 500 eV, without the cores' correlation, at the one k-point (½, ½, 0).", "known_error": "It wasn't checked on this sort of defect, and was no nearer than r²SCAN to other guests' measured barriers. Other k-points moved its change by up to 0.05 eV in five hops in Si and Ge.", "barrier_eV": 1.13, "each_run_with_its_scf": ["42.5 minutes on 32 vCPUs, with 32 GiB", "43.8 minutes on 32 vCPUs, with 33 GiB"]}, {"method": "CCSD(T) embedded in RPA+", "program": "dft", "how": "The value in RPA+ on HSE06's orbitals, plus the change when coupled cluster with singles, doubles and perturbative triples replaces it for 82 electrons on and around 1 Be, 4 Se and 1 Zn, in the same cell and at the same k-point. It keeps about 8 to 11 virtual natural orbitals for each occupied one, with an MP2 correction for more. The rest of the crystal stays in RPA+.", "known_error": "It wasn't checked on this sort of defect, and was no nearer than r²SCAN to other guests' measured barriers. A larger region or more virtual orbitals moved it by up to 0.03 eV in five simple closed-shell hops.", "barrier_eV": 1.09, "each_run_with_its_scf_and_rpa": ["150.3 minutes on 60 vCPUs, with 51 GiB", "182.1 minutes on 60 vCPUs, with 51 GiB"]}], "warnings_in_those_runs": {"correlation_precision": "With these settings, the correlated method runs partly below double precision."}, "structures": {"about": "r²SCAN's places in the smaller cell, in Å, of the atoms near the change, at the minimum and then at the saddle, where like atoms are paired by nearness. The saddle needn't lie beside the minimum, so the arrows needn't show a single hop, and an atom's periodic image may be nearer to the guest than the place that is shown. A star marks CCSD(T)'s region.", "unit_cell_ang": [[5.666, 0.0, 0.0], [0.0, 5.666, 0.0], [0.0, 0.0, 5.666]], "supercell_ang": [[0.0, -11.332, 0.0], [-11.332, 0.0, 0.0], [0.0, 0.0, -11.332]], "atoms": ["Be* 0.00 0.00 0.00 → -0.81 1.54 -0.82", "Se* 1.35 1.33 -1.34 → 1.32 1.44 -1.35", "Se* -1.34 1.33 1.34 → -1.35 1.44 1.31", "Zn* 0.00 2.96 0.00 → 0.26 3.25 0.27", "Se* -1.34 -1.36 -1.35 → -1.42 -1.38 -1.42", "Se* 1.35 -1.36 1.35 → 1.42 -1.48 1.42", "Se -1.43 4.25 -1.44 → -1.37 4.05 -1.38", "Zn 0.00 -0.02 -2.97 → -0.03 -0.08 -2.98", "Zn -2.97 -0.02 0.00 → -2.97 -0.08 -0.03", "Zn 0.00 -0.02 2.97 → 0.05 -0.07 2.83", "Zn 2.98 -0.02 0.00 → 2.83 -0.07 0.05", "Zn 0.00 -2.98 0.00 → 0.00 -2.86 -0.01", "Zn -2.84 2.83 -2.85 → -2.92 2.73 -2.92"]}, "run_times": ["r²SCAN single point, in the DFT code, 2 runs (65 atoms): 31 to 40 s each on 16 vCPUs (AMD EPYC).", "HSE06 single point, in the DFT code, 2 runs (65 atoms): 200 s each on 16 vCPUs (AMD EPYC).", "RPA+ single point on r²SCAN's orbitals, in the DFT code, 2 runs (65 atoms): 2,032 to 2,160 s each on 32 vCPUs (AMD EPYC).", "RPA+ single point on HSE06's orbitals, in the DFT code, 2 runs (65 atoms): 2,550 to 2,626 s each on 32 vCPUs (AMD EPYC).", "CCSD(T) within RPA+ single point on HSE06's orbitals, in the DFT code, 2 runs (65 atoms): 9,020 to 10,928 s each on 60 vCPUs (Intel Xeon)."]}